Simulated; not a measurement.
{"subject": "Diffusion of Si along the Σ5 (210)[001] symmetric tilt boundary of Rh (fcc)", "series": ["Solutes and the host's own atoms diffusing along the Σ5 (210)[001] symmetric tilt boundary of Rh (fcc), in which the moving element changes", "Diffusion of Si along grain boundaries of Rh (fcc), in which the boundary changes", "Diffusion of Si along the Σ5 (210)[001] symmetric tilt boundary of metals, in which the host changes"], "method": "Plane-wave PAW r²SCAN, at a cutoff of 450 eV, with no spin–orbit coupling, zero-point energy, tunnelling or entropy. The periodic cell has 150 sites and one defect, 8.5 Å from its images. Its size is fixed, as are the atoms at its second boundary, 13.1 Å away. The perfect crystal's cell has 108 sites, and meshes that are about as dense. A learned potential proposed the defect's forms and the hops between them, some of several atoms at once, within about 4.5 Å of the boundary. An optimiser of ours then relaxed on r²SCAN's forces the forms that might be lowest, and the forms and saddles of the lowest routes, aiming at 0.03 eV/Å, on 5 k-points and with a Gaussian smearing of 0.25 eV. Those runs had no spin. Hops in which atoms pass from site to site in a ring round the cell were left out. Each relaxed hop was traced from end to end, in steps that move no atom by more than about 1 Å, so a short one may have no points but its ends and its top. No frequencies were calculated. Each energy is a single point on 25 k-points, with a search for lower electronic states, extrapolated from a smearing of 0.15 eV. There the program solves a few k-points and interpolates to the rest, and the search's trials take a coarser mesh. The other methods are such single points on r²SCAN's deciding structures, on 25 k-points, scaled to their own volume of Rh: PBEsol (360 eV, lengths × 0.9943) and RPBE (360 eV, lengths × 1.0142). Lengths, charges and moments are r²SCAN's. A route is a chain of hops that carries Si on without end, at least partly along the named direction, and its migration barrier is its highest point over that defect's lowest form. A guest and its vacancy or extra atom travel together, within about half the cell's width, so routes on which they part are left out. Each activation energy counts from the lowest state in its own cell, so where the boundary binds the mover it can have a higher one than the crystal and still carry more. An activation energy adds the cost of forming that defect from the lowest state of Si in the same cell, with the host's atoms taken from or given to the perfect crystal.", "known_errors": "In random cases without a gap, a second search, twice as hard and on another potential, changed the easiest direction's value by 0.03 eV on average (2% of the mean value), and by over 0.1 eV in 4 of 32, and the other direction's by 0.02 eV on average (1% of the mean value), and by over 0.1 eV in 3 of 32. In tests, mostly of metals' grain boundaries, a new search in a cell of about twice the area changed the easiest direction's value by 0.15 eV on average (8% of the mean value), and by over 0.1 eV in 7 of 12, and the other direction's by 0.13 eV on average (6% of the mean value), and by over 0.1 eV in 3 of 11. One ordered boundary or interface at 0 K isn't a real one, which is more disordered and has many routes.", "lab_check": "This sort missed its lab check, of activation energies in metals. Differences between guests in one metal were off by 0.41 eV, or 148% of their measured size. Differences between metals' self-diffusion were off by 0.50 eV, or 54% of their measured size. Most guests' measurements are of the triple product, which includes segregation, and were compared with the route's top over the guest in the perfect crystal. The median of three of our higher-energy boundaries stood for a polycrystal. Each was taken in its easiest direction, though a real polycrystal needs the harder ones too.", "clean_boundary": {"method": "r²SCAN", "crystal": "fcc", "sigma": 5, "disorientation_deg": 36.87, "energy_J_m2": 1.457, "excess_volume_A": 0.38, "work_of_separation_J_m2": 4.15, "roomiest_hole_radius_A": 2.2, "roomiest_hole_radius_in_the_bulk_A": 1.9, "repeat_in_coincidence_cells": 1, "found_by": "A search of 1,798 trials on interatomic potentials, ranked by the learned PET-MAD, varied the grains' slide, the boundary's number of atoms and its repeat, at the crystal's composition. r²SCAN relaxed the lowest candidates, and this is the lowest of those that ended soundly, or the simplest that ties with it."}, "doubts": ["Some of these results are doubtful; see the notes after them."], "in_the_perfect_crystal": [{"defect": "Si on a site", "searched": {"PET-MAD": {"starts": 5, "forms": 1}, "r²SCAN": {"forms": 1}}, "forms": [{"form": "A", "Si": {"neighbours_A": {"Rh": [2.66, 2.66, 2.66, 2.66, 2.66, 2.66, 2.66, 2.66, 2.66, 2.66, 2.66, 2.66]}, "next_atom_beyond_those_A": 3.8, "Voronoi_volume_A3": 13.3, "from_the_nearest_Rh_site_A": 0.0, "Bader_charge_e": 0.66}, "over_the_lowest_form_eV": {"r²SCAN": 0.0}}], "lowest_form_over_the_lowest_state_of_Si_here_eV": {"r²SCAN": 0.0, "PBEsol": 0.0, "RPBE": 0.0}}, {"defect": "Si in place of Rh, with one Rh vacancy", "searched": {"PET-MAD": {"starts": 20, "forms": 5, "paths": 9}, "r²SCAN": {"forms": 1, "paths": 2}}, "forms": [{"form": "A", "Si": {"neighbours_A": {"Rh": [2.6, 2.6, 2.6, 2.6, 2.66, 2.66, 2.68, 2.68, 2.68, 2.68, 2.69]}, "next_atom_beyond_those_A": 3.75, "Voronoi_volume_A3": 14.1, "from_the_nearest_Rh_site_A": 0.04, "Bader_charge_e": 0.65}, "emptiest_Rh_site_before_it_was_emptied": {"neighbours_A": {"Rh": [2.69, 2.69, 2.69, 2.69, 2.69, 2.69, 2.69, 2.69, 2.69, 2.69, 2.69, 2.69]}, "next_atom_beyond_those_A": 3.8, "Voronoi_volume_A3": 13.7}, "nearest_atom_to_that_site_now_A": 2.61, "Si_to_that_A": 2.65, "over_the_lowest_form_eV": {"r²SCAN": 0.0}}], "lowest_form_over_the_lowest_state_of_Si_here_eV": {"r²SCAN": 1.71, "PBEsol": 1.93, "RPBE": 1.59}, "main_hops": [{"hop": 1, "between_forms": ["A", "A"], "atoms_that_move_A": [["Si", 2.61]], "Si_at_the_top": {"neighbours_A": {"Rh": [2.32, 2.32, 2.32, 2.32]}, "next_atom_beyond_those_A": 2.96, "Voronoi_volume_A3": 16.3, "Bader_charge_e": 1.23}, "top_over_its_two_ends_eV": {"r²SCAN": [0.42, 0.42]}, "top_over_the_lowest_form_eV": {"r²SCAN": 0.42}}, {"hop": 2, "between_forms": ["A", "A"], "atoms_that_move_A": [["Rh", 2.55]], "Rh_at_the_top": {"neighbours_A": {"Si": [2.28], "Rh": [2.44, 2.51, 2.71, 2.71, 2.72]}, "next_atom_beyond_those_A": 3.19, "Voronoi_volume_A3": 17.2, "Bader_charge_e": -0.29}, "top_over_its_two_ends_eV": {"r²SCAN": [1.15, 1.15]}, "top_over_the_lowest_form_eV": {"r²SCAN": 1.15}}], "lowest_route_in_any_direction": {"hops_in_a_repeat": 4, "repeat_A": 2.69, "highest_hop": 2, "migration_barrier_eV": {"r²SCAN": 1.15, "PBEsol": 1.31, "RPBE": 1.03}}}, {"defect": "Si as an interstitial, or on a site beside an interstitial Rh atom", "not_calculated": "The learned potential put this defect's forms, and any routes that it found, over 1 eV above another's."}], "at_the_boundary": [{"defect": "Si on a site", "searched": {"PET-MAD": {"starts": 27, "forms": 11}, "r²SCAN": {"forms": 2}}, "forms": [{"form": "A", "Si": {"height_A": 1.27, "neighbours_A": {"Rh": [2.3, 2.44, 2.46, 2.46, 2.57, 2.57, 2.57, 2.86, 2.86, 2.92]}, "next_atom_beyond_those_A": 3.51, "Voronoi_volume_A3": 13.2, "from_the_nearest_Rh_site_A": 0.12, "Bader_charge_e": 1.0}, "over_the_lowest_form_eV": {"r²SCAN": 0.0}}], "lowest_form_over_the_lowest_state_of_Si_here_eV": {"r²SCAN": 0.0, "PBEsol": 0.0, "RPBE": 0.01}}, {"defect": "Si in place of Rh, with one Rh vacancy", "searched": {"PET-MAD": {"starts": 252, "forms": 258, "paths": 1854}, "r²SCAN": {"forms": 30, "paths": 24, "further_tops_looked_at": 67}}, "forms": [{"form": "A", "Si": {"height_A": 1.33, "neighbours_A": {"Rh": [2.3, 2.42, 2.45, 2.47, 2.55, 2.56, 2.63, 2.76, 2.92, 2.94]}, "next_atom_beyond_those_A": 3.53, "Voronoi_volume_A3": 13.3, "from_the_nearest_Rh_site_A": 0.13, "Bader_charge_e": 1.02}, "emptiest_Rh_site_before_it_was_emptied": {"height_A": 1.15, "neighbours_A": {"Rh": [2.37, 2.58, 2.58, 2.6, 2.6, 2.65, 2.65, 2.78, 2.78, 2.85]}, "next_atom_beyond_those_A": 3.63, "Voronoi_volume_A3": 14.3}, "nearest_atom_to_that_site_now_A": 2.07, "Si_to_that_A": 4.54, "over_the_lowest_form_eV": {"r²SCAN": 0.0}}, {"form": "B", "Si": {"height_A": 1.25, "neighbours_A": {"Rh": [2.29, 2.42, 2.45, 2.47, 2.56, 2.57, 2.6, 2.86, 2.86, 2.89]}, "next_atom_beyond_those_A": 3.51, "Voronoi_volume_A3": 13.2, "from_the_nearest_Rh_site_A": 0.13, "Bader_charge_e": 1.03}, "emptiest_Rh_site_before_it_was_emptied": {"height_A": 1.22, "neighbours_A": {"Rh": [2.37, 2.59, 2.59, 2.6, 2.61, 2.64, 2.64, 2.79, 2.83, 2.83]}, "next_atom_beyond_those_A": 3.64, "Voronoi_volume_A3": 14.4}, "nearest_atom_to_that_site_now_A": 2.07, "Si_to_that_A": 4.54, "over_the_lowest_form_eV": {"r²SCAN": 0.02}}, {"form": "C", "Si": {"height_A": 1.34, "neighbours_A": {"Rh": [2.29, 2.43, 2.46, 2.46, 2.57, 2.57, 2.59, 2.81, 2.91, 2.92]}, "next_atom_beyond_those_A": 3.5, "Voronoi_volume_A3": 13.3, "from_the_nearest_Rh_site_A": 0.12, "Bader_charge_e": 1.02}, "emptiest_Rh_site_before_it_was_emptied": {"height_A": 1.15, "neighbours_A": {"Rh": [2.37, 2.58, 2.58, 2.6, 2.6, 2.65, 2.65, 2.78, 2.78, 2.85]}, "next_atom_beyond_those_A": 3.63, "Voronoi_volume_A3": 14.3}, "nearest_atom_to_that_site_now_A": 2.08, "Si_to_that_A": 5.19, "over_the_lowest_form_eV": {"r²SCAN": 0.02}}, {"form": "D", "Si": {"height_A": 1.34, "neighbours_A": {"Rh": [2.29, 2.42, 2.45, 2.47, 2.54, 2.6, 2.63, 2.78, 2.92, 2.92]}, "next_atom_beyond_those_A": 3.51, "Voronoi_volume_A3": 13.3, "from_the_nearest_Rh_site_A": 0.13, "Bader_charge_e": 1.02}, "emptiest_Rh_site_before_it_was_emptied": {"height_A": 1.22, "neighbours_A": {"Rh": [2.37, 2.59, 2.59, 2.6, 2.61, 2.64, 2.64, 2.79, 2.83, 2.83]}, "next_atom_beyond_those_A": 3.64, "Voronoi_volume_A3": 14.4}, "nearest_atom_to_that_site_now_A": 2.07, "Si_to_that_A": 4.62, "over_the_lowest_form_eV": {"r²SCAN": 0.03}}, {"form": "E", "Si": {"height_A": 1.35, "neighbours_A": {"Rh": [2.29, 2.41, 2.45, 2.48, 2.55, 2.57, 2.59, 2.86, 2.87, 2.9]}, "next_atom_beyond_those_A": 3.5, "Voronoi_volume_A3": 13.2, "from_the_nearest_Rh_site_A": 0.13, "Bader_charge_e": 1.02}, "emptiest_Rh_site_before_it_was_emptied": {"height_A": 1.22, "neighbours_A": {"Rh": [2.37, 2.59, 2.59, 2.6, 2.61, 2.64, 2.64, 2.79, 2.83, 2.83]}, "next_atom_beyond_those_A": 3.64, "Voronoi_volume_A3": 14.4}, "nearest_atom_to_that_site_now_A": 2.08, "Si_to_that_A": 3.78, "over_the_lowest_form_eV": {"r²SCAN": 0.04}}, {"form": "F", "Si": {"height_A": 0.31, "neighbours_A": {"Rh": [2.21, 2.32, 2.36, 2.36, 2.4, 2.62, 2.81, 2.81]}, "next_atom_beyond_those_A": 3.19, "Voronoi_volume_A3": 13.7, "from_the_nearest_Rh_site_A": 2.01, "Bader_charge_e": 1.37}, "emptiest_Rh_site_before_it_was_emptied": {"height_A": 1.22, "neighbours_A": {"Rh": [2.37, 2.59, 2.59, 2.6, 2.61, 2.64, 2.64, 2.79, 2.83, 2.83]}, "next_atom_beyond_those_A": 3.64, "Voronoi_volume_A3": 14.4}, "nearest_atom_to_that_site_now_A": 2.11, "Si_to_that_A": 2.16, "over_the_lowest_form_eV": {"r²SCAN": 0.49}}, {"form": "G", "Si": {"height_A": 1.27, "neighbours_A": {"Rh": [2.3, 2.44, 2.46, 2.47, 2.55, 2.56, 2.56, 2.82, 2.95]}, "next_atom_beyond_those_A": 3.5, "Voronoi_volume_A3": 14.2, "from_the_nearest_Rh_site_A": 0.12, "Bader_charge_e": 0.97}, "emptiest_Rh_site_before_it_was_emptied": {"height_A": 0.03, "neighbours_A": {"Rh": [2.76, 2.76, 2.77, 2.77, 2.78, 2.78, 2.79, 2.83, 2.83, 2.85, 2.86, 2.88]}, "next_atom_beyond_those_A": 3.8, "Voronoi_volume_A3": 16.2}, "nearest_atom_to_that_site_now_A": 2.74, "Si_to_that_A": 2.85, "over_the_lowest_form_eV": {"r²SCAN": 0.69}}, {"form": "H", "Si": {"height_A": 0.33, "neighbours_A": {"Rh": [2.41, 2.41, 2.5, 2.5, 2.52, 2.61, 2.76, 2.76, 2.8, 2.8, 3.08]}, "next_atom_beyond_those_A": 3.6, "Voronoi_volume_A3": 13.5, "from_the_nearest_Rh_site_A": 0.3, "Bader_charge_e": 0.82}, "emptiest_Rh_site_before_it_was_emptied": {"height_A": 1.15, "neighbours_A": {"Rh": [2.37, 2.58, 2.58, 2.6, 2.6, 2.65, 2.65, 2.78, 2.78, 2.85]}, "next_atom_beyond_those_A": 3.63, "Voronoi_volume_A3": 14.3}, "nearest_atom_to_that_site_now_A": 1.98, "Si_to_that_A": 3.05, "over_the_lowest_form_eV": {"r²SCAN": 1.04}}, {"form": "I", "Si": {"height_A": 0.03, "neighbours_A": {"Rh": [2.43, 2.5, 2.54, 2.54, 2.66, 2.69, 2.74, 2.79, 2.81, 2.83, 2.86]}, "next_atom_beyond_those_A": 3.71, "Voronoi_volume_A3": 13.9, "from_the_nearest_Rh_site_A": 0.18, "Bader_charge_e": 0.72}, "emptiest_Rh_site_before_it_was_emptied": {"height_A": 1.15, "neighbours_A": {"Rh": [2.37, 2.58, 2.58, 2.6, 2.6, 2.65, 2.65, 2.78, 2.78, 2.85]}, "next_atom_beyond_those_A": 3.63, "Voronoi_volume_A3": 14.3}, "nearest_atom_to_that_site_now_A": 1.6, "Si_to_that_A": 2.94, "host_atoms_well_off_their_sites": 1, "over_the_lowest_form_eV": {"r²SCAN": 1.28}}], "main_hops": [{"hop": 1, "between_forms": ["E", "F"], "atoms_that_move_A": [["Si", 2.19]], "Si_at_the_top": {"height_A": 0.77, "neighbours_A": {"Rh": [2.21, 2.22, 2.34, 2.35, 2.57]}, "next_atom_beyond_those_A": 2.91, "Voronoi_volume_A3": 14.5, "Bader_charge_e": 1.39}, "top_over_its_two_ends_eV": {"r²SCAN": [0.91, 0.46]}, "top_over_the_lowest_form_eV": {"r²SCAN": 0.95}}, {"hop": 2, "between_forms": ["one that isn't listed", "D"], "atoms_that_move_A": [["Rh", 2.28]], "Rh_at_the_top": {"height_A": 1.9, "neighbours_A": {"Rh": [2.55, 2.55, 2.56, 2.66, 2.68, 2.74, 2.86, 2.98, 3.13]}, "next_atom_beyond_those_A": 3.42, "Voronoi_volume_A3": 17.0, "Bader_charge_e": 0.01}, "top_over_the_lowest_form_eV": {"r²SCAN": 0.95}}, {"hop": 3, "between_forms": ["C", "A"], "atoms_that_move_A": [["Rh", 2.62], ["Rh", 2.58]], "Rh_at_the_top": {"height_A": 1.09, "neighbours_A": {"Rh": [2.44, 2.48, 2.5, 2.57, 2.64, 2.72, 2.75, 3.0]}, "next_atom_beyond_those_A": 3.19, "Voronoi_volume_A3": 15.5, "Bader_charge_e": 0.02}, "top_over_its_two_ends_eV": {"r²SCAN": [1.06, 1.08]}, "top_over_the_lowest_form_eV": {"r²SCAN": 1.08}}, {"hop": 4, "between_forms": ["G", "I"], "atoms_that_move_A": [["Si", 3.01]], "Si_at_the_top": {"height_A": 0.72, "neighbours_A": {"Rh": [2.22, 2.27, 2.44, 2.49, 2.73]}, "next_atom_beyond_those_A": 3.27, "Voronoi_volume_A3": 17.5, "Bader_charge_e": 1.2}, "top_over_its_two_ends_eV": {"r²SCAN": [0.83, 0.25]}, "top_over_the_lowest_form_eV": {"r²SCAN": 1.53}}, {"hop": 5, "between_forms": ["H", "I"], "atoms_that_move_A": [["Rh", 2.23], ["Rh", 2.1], ["Rh", 0.89]], "Rh_at_the_top": {"height_A": 1.05, "neighbours_A": {"Si": [2.42], "Rh": [2.47, 2.47, 2.52, 2.57, 2.66, 2.94]}, "next_atom_beyond_those_A": 3.27, "Voronoi_volume_A3": 16.0, "Bader_charge_e": -0.17}, "top_over_its_two_ends_eV": {"r²SCAN": [0.66, 0.43]}, "top_over_the_lowest_form_eV": {"r²SCAN": 1.71}}], "lowest_route_along_[001]": {"hops_in_a_repeat": 10, "repeat_A": {"[001]": 3.8, "[1-20]": 0.0}, "highest_hop": 3, "migration_barrier_eV": {"r²SCAN": 1.08, "PBEsol": 1.16, "RPBE": 1.0}}, "lowest_route_along_[1-20]": {"hops_in_a_repeat": 8, "repeat_A": {"[001]": 1.9, "[1-20]": 4.25}, "highest_hop": 5, "migration_barrier_eV": {"r²SCAN": 1.71, "PBEsol": 1.8, "RPBE": 1.57}}}, {"defect": "Si as an interstitial, or on a site beside an interstitial Rh atom", "searched": {"PET-MAD": {"starts": 151, "forms": 22, "paths": 116}, "r²SCAN": {"forms": 5, "paths": 7, "further_tops_looked_at": 7}}, "forms": [{"form": "A", "Si": {"height_A": 0.05, "neighbours_A": {"Rh": [2.26, 2.26, 2.4, 2.42, 2.42, 2.43, 2.43, 2.69, 2.69]}, "next_atom_beyond_those_A": 3.13, "Voronoi_volume_A3": 11.4, "from_the_nearest_Rh_site_A": 2.1, "Bader_charge_e": 1.31}, "over_the_lowest_form_eV": {"r²SCAN": 0.0}}, {"form": "B", "Si": {"height_A": 1.33, "neighbours_A": {"Rh": [2.35, 2.37, 2.39, 2.48, 2.49, 2.53, 2.62, 2.78, 2.92]}, "next_atom_beyond_those_A": 3.09, "Voronoi_volume_A3": 13.1, "from_the_nearest_Rh_site_A": 0.25, "Bader_charge_e": 1.05}, "Rh_atom_farthest_off_a_site": {"height_A": 0.25, "neighbours_A": {"Rh": [2.34, 2.45, 2.5, 2.52, 2.55, 2.59, 2.69, 2.8, 2.81], "Si": [2.37]}, "next_atom_beyond_those_A": 3.32, "Voronoi_volume_A3": 12.5, "from_the_nearest_Rh_site_A": 1.98}, "Si_to_that_A": 2.37, "host_atoms_well_off_their_sites": 1, "over_the_lowest_form_eV": {"r²SCAN": 0.98}}, {"form": "C", "Si": {"height_A": 0.03, "neighbours_A": {"Rh": [2.3, 2.3, 2.32, 2.32, 2.34, 2.34]}, "next_atom_beyond_those_A": 3.32, "Voronoi_volume_A3": 13.4, "from_the_nearest_Rh_site_A": 1.85, "Bader_charge_e": 1.58}, "host_atoms_well_off_their_sites": 2, "over_the_lowest_form_eV": {"r²SCAN": 1.0}}], "lowest_form_over_the_lowest_state_of_Si_here_eV": {"RPBE": 0.0}, "main_hops": [{"hop": 1, "between_forms": ["A", "B"], "atoms_that_move_A": [["Si", 2.24], ["Rh", 2.09]], "Si_at_the_top": {"height_A": 0.63, "neighbours_A": {"Rh": [2.24, 2.31, 2.35, 2.43, 2.43, 2.6, 2.66, 2.81]}, "next_atom_beyond_those_A": 3.17, "Voronoi_volume_A3": 12.9, "Bader_charge_e": 1.26}, "top_over_its_two_ends_eV": {"r²SCAN": [1.42, 0.45]}, "top_over_the_lowest_form_eV": {"r²SCAN": 1.42}}, {"hop": 2, "between_forms": ["C", "one that isn't listed"], "atoms_that_move_A": [["Si", 2.04]], "Si_at_the_top": {"height_A": 0.04, "neighbours_A": {"Rh": [2.17, 2.17, 2.35, 2.36]}, "next_atom_beyond_those_A": 2.84, "Voronoi_volume_A3": 13.4, "Bader_charge_e": 1.55}, "top_over_the_lowest_form_eV": {"r²SCAN": 1.81}}, {"hop": 3, "between_forms": ["C", "B"], "atoms_that_move_A": [["Si", 1.93], ["Rh", 1.66]], "Si_at_the_top": {"height_A": 1.01, "neighbours_A": {"Rh": [2.2, 2.26, 2.26, 2.48, 2.48, 2.52, 2.52]}, "next_atom_beyond_those_A": 3.12, "Voronoi_volume_A3": 12.7, "Bader_charge_e": 1.38}, "top_over_its_two_ends_eV": {"r²SCAN": [0.83, 0.86]}, "top_over_the_lowest_form_eV": {"r²SCAN": 1.83}}], "lowest_route_along_[001]": {"hops_in_a_repeat": 3, "repeat_A": {"[001]": 3.8, "[1-20]": 0.0}, "highest_hop": 1, "migration_barrier_eV": {"r²SCAN": 1.42, "PBEsol": 1.5, "RPBE": 1.33}}, "lowest_route_along_[1-20]": {"hops_in_a_repeat": 4, "repeat_A": {"[001]": 1.9, "[1-20]": 4.25}, "highest_hop": 3, "migration_barrier_eV": {"r²SCAN": 1.83, "PBEsol": 2.03, "RPBE": 1.73}}}], "result": {"in the perfect crystal": {"carried_in_r²SCAN_by": "Si in place of Rh, with one Rh vacancy", "activation_energy_eV": {"r²SCAN": 2.86, "PBEsol": 3.24, "RPBE": 2.62}}, "along [001]": {"carried_in_r²SCAN_by": "Si as an interstitial, or on a site beside an interstitial Rh atom", "activation_energy_eV": {"r²SCAN": 1.48, "PBEsol": 1.59, "RPBE": 1.33}}, "along [1-20]": {"carried_in_r²SCAN_by": "Si as an interstitial, or on a site beside an interstitial Rh atom", "activation_energy_eV": {"r²SCAN": 1.89, "PBEsol": 2.12, "RPBE": 1.73}}, "segregation_energy_eV_negative_if_bound": {"r²SCAN": -0.91, "PBEsol": -0.95, "RPBE": -0.88}, "easiest_top_over_the_lowest_state_in_the_perfect_crystal_eV": {"r²SCAN": 0.56, "PBEsol": 0.64, "RPBE": 0.45}, "easiest_direction_less_the_perfect_crystal_eV": {"r²SCAN": -1.38, "PBEsol": -1.65, "RPBE": -1.29}, "agreement": "The methods agree on the sign. In r²SCAN, PBEsol and RPBE the activation energy is lower along the boundary. They span 0.36 eV, or 22% of the largest.", "with_the_segregation_energy_counted": {"about": "That difference plus the segregation energy is the change in the activation energy of the flux of Si, while it's dilute and in equilibrium with the perfect crystal. A strongly bound one soon fills its sites, and then gains less.", "easiest_direction_less_the_perfect_crystal_eV": {"r²SCAN": -2.29, "PBEsol": -2.6, "RPBE": -2.17}, "agreement": "The methods agree on the sign. In r²SCAN, PBEsol and RPBE that flux has a lower activation energy along the boundary. They span 0.43 eV, or 17% of the largest."}, "log10_rates": {"about": "The common logarithm of (kT/h) exp(−E/kT), per second, with that activation energy as E. The prefactor is assumed, and entropies and correlation are left out, so it may be off by a few powers of ten.", "at_100_C": {"easiest direction": {"r²SCAN": -7.1, "PBEsol": -8.6, "RPBE": -5.1, "spread": 3.5}, "perfect crystal": {"r²SCAN": -25.7, "PBEsol": -30.9, "RPBE": -22.5, "spread": 8.4}}, "at_400_C": {"easiest direction": {"r²SCAN": 2.1, "PBEsol": 1.2, "RPBE": 3.2, "spread": 2.0}, "perfect crystal": {"r²SCAN": -8.3, "PBEsol": -11.1, "RPBE": -6.5, "spread": 4.6}}}}, "structures": {"of": "Si as an interstitial, or on a site beside an interstitial Rh atom, at the boundary, relaxed in r²SCAN", "cell_A": [[9.5016, -4.2492, 0.0], [0.0, 8.4984, 0.0], [0.0, 0.0, 26.248]], "boundary_at_z_A": 13.12, "symbols": "Rh Rh Rh Rh Rh Rh Rh Rh Rh Rh Rh Rh Rh Rh Rh Rh Rh Rh Rh Rh Rh Rh Rh Rh Rh Rh Rh Rh Rh Rh Rh Rh Rh Rh Rh Rh Rh Rh Rh Rh Rh Rh Rh Rh Rh Rh Rh Rh Rh Rh Rh Rh Rh Rh Rh Rh Rh Rh Rh Rh Rh Rh Rh Rh Rh Rh Rh Rh Rh Rh Rh Rh Rh Rh Rh Rh Rh Rh Rh Rh Rh Rh Rh Rh Rh Rh Rh Rh Rh Rh Rh Rh Rh Rh Rh Rh Rh Rh Rh Rh Rh Rh Rh Rh Rh Rh Rh Rh Rh Rh Rh Rh Rh Rh Rh Rh Rh Rh Rh Rh Rh Rh Rh Rh Rh Rh Rh Rh Rh Rh Rh Rh Rh Rh Rh Rh Rh Rh Rh Rh Rh Rh Rh Rh Rh Rh Rh Rh Rh Rh Si", "lowest_form_A": [[0.95, 2.61, 1.15], [2.85, 0.88, 1.79], [2.85, 0.83, 24.38], [0.95, 2.54, 25.02], [0.95, 0.02, 26.21], [4.75, 2.61, 1.15], [6.65, 0.88, 1.79], [6.65, 0.83, 24.38], [4.75, 2.54, 25.02], [4.75, 0.02, 26.21], [2.85, 6.86, 1.15], [4.75, 5.13, 1.79], [4.75, 5.08, 24.38], [2.85, 6.79, 25.02], [2.85, 4.27, 26.21], [8.55, 2.61, 1.15], [10.45, 0.88, 1.79], [10.45, 0.83, 24.38], [8.55, 2.54, 25.02], [8.55, 0.02, 26.21], [6.65, 6.86, 1.15], [8.55, 5.13, 1.79], [8.55, 5.08, 24.38], [6.65, 6.79, 25.02], [6.65, 4.27, 26.21], [-0.95, 3.43, 2.68], [0.95, 1.71, 3.57], [2.85, 0.02, 4.36], [-0.95, 2.57, 5.23], [0.95, 0.87, 6.1], [0.95, 3.43, 6.9], [2.85, 1.74, 7.77], [0.96, 0.03, 8.63], [0.95, 2.59, 9.44], [2.84, 0.87, 10.31], [-0.94, 3.41, 11.22], [0.95, 1.69, 11.9], [0.96, 4.23, 13.09], [0.95, 1.63, 14.28], [-0.94, 3.37, 14.94], [2.84, 0.83, 15.85], [0.95, 2.54, 16.72], [-0.96, 4.22, 17.54], [2.85, 1.68, 18.4], [0.95, 3.38, 19.27], [0.95, 0.82, 20.06], [-0.95, 2.51, 20.94], [0.95, 4.22, 21.8], [0.95, 1.65, 22.6], [-0.95, 3.38, 23.48], [2.85, 3.43, 2.68], [4.75, 1.71, 3.56], [6.65, 0.02, 4.36], [2.85, 2.57, 5.23], [4.75, 0.88, 6.08], [4.75, 3.43, 6.9], [6.65, 1.74, 7.77], [4.75, 0.04, 8.58], [4.75, 2.59, 9.44], [6.66, 0.88, 10.31], [2.84, 3.4, 11.22], [4.75, 1.7, 11.9], [4.75, 4.2, 13.1], [4.75, 1.65, 14.27], [2.84, 3.36, 14.94], [6.66, 0.83, 15.85], [4.75, 2.54, 16.72], [2.85, 4.22, 17.52], [6.65, 1.68, 18.4], [4.75, 3.38, 19.27], [4.75, 0.82, 20.08], [2.85, 2.52, 20.94], [4.75, 4.22, 21.8], [4.75, 1.65, 22.6], [2.85, 3.38, 23.48], [0.95, 7.68, 2.68], [2.85, 5.96, 3.57], [4.75, 4.27, 4.37], [0.95, 6.82, 5.23], [2.85, 5.12, 6.11], [2.85, 7.68, 6.89], [4.75, 5.98, 7.77], [2.85, 4.28, 8.64], [2.84, 6.84, 9.42], [4.75, 5.11, 10.32], [0.94, 7.66, 11.22], [2.77, 5.92, 11.86], [2.83, 8.48, 13.09], [2.78, 5.87, 14.31], [0.94, 7.62, 14.94], [4.75, 5.06, 15.85], [2.84, 6.79, 16.75], [0.96, 8.47, 17.54], [4.75, 5.93, 18.4], [2.85, 7.63, 19.28], [2.85, 5.06, 20.06], [0.95, 6.76, 20.94], [2.85, 8.46, 21.81], [2.85, 5.9, 22.6], [0.95, 7.63, 23.48], [6.65, 3.43, 2.68], [8.55, 1.71, 3.57], [10.45, 0.02, 4.37], [6.65, 2.57, 5.23], [8.55, 0.87, 6.1], [8.55, 3.43, 6.9], [10.45, 1.73, 7.77], [8.54, 0.03, 8.63], [8.55, 2.59, 9.44], [10.42, 0.85, 10.29], [6.66, 3.4, 11.22], [8.55, 1.69, 11.9], [8.55, 4.23, 13.09], [8.55, 1.63, 14.28], [6.66, 3.36, 14.94], [10.42, 0.81, 15.87], [8.55, 2.54, 16.72], [6.65, 4.22, 17.52], [10.45, 1.68, 18.4], [8.55, 3.38, 19.27], [8.55, 0.82, 20.06], [6.65, 2.52, 20.94], [8.55, 4.22, 21.8], [8.55, 1.65, 22.6], [6.65, 3.38, 23.48], [4.75, 7.68, 2.68], [6.65, 5.96, 3.57], [8.55, 4.27, 4.37], [4.75, 6.82, 5.23], [6.65, 5.12, 6.11], [6.65, 7.68, 6.89], [8.56, 5.98, 7.77], [6.65, 4.28, 8.64], [6.66, 6.84, 9.42], [8.58, 5.1, 10.29], [4.75, 7.71, 11.1], [6.73, 5.92, 11.86], [6.67, 8.48, 13.09], [6.72, 5.87, 14.31], [4.75, 7.66, 15.07], [8.58, 5.06, 15.87], [6.66, 6.79, 16.75], [4.75, 8.49, 17.59], [8.56, 5.93, 18.4], [6.65, 7.63, 19.28], [6.65, 5.06, 20.06], [4.75, 6.76, 20.94], [6.65, 8.46, 21.81], [6.65, 5.9, 22.6], [4.75, 7.63, 23.48], [4.75, -1.9, 13.07]], "top_of_the_easiest_route_A": [[0.95, 2.61, 1.15], [2.85, 0.88, 1.79], [2.85, 0.83, 24.38], [0.95, 2.54, 25.02], [0.95, 0.02, 26.21], [4.75, 2.61, 1.15], [6.65, 0.88, 1.79], [6.65, 0.83, 24.38], [4.75, 2.54, 25.02], [4.75, 0.02, 26.21], [2.85, 6.86, 1.15], [4.75, 5.13, 1.79], [4.75, 5.08, 24.38], [2.85, 6.79, 25.02], [2.85, 4.27, 26.21], [8.55, 2.61, 1.15], [10.45, 0.88, 1.79], [10.45, 0.83, 24.38], [8.55, 2.54, 25.02], [8.55, 0.02, 26.21], [6.65, 6.86, 1.15], [8.55, 5.13, 1.79], [8.55, 5.08, 24.38], [6.65, 6.79, 25.02], [6.65, 4.27, 26.21], [-0.96, 3.45, 2.68], [0.94, 1.74, 3.56], [2.84, 0.06, 4.38], [-0.96, 2.62, 5.23], [0.94, 0.95, 6.09], [0.93, 3.51, 6.9], [2.83, 1.83, 7.77], [0.92, 0.14, 8.61], [0.93, 2.7, 9.45], [2.83, 1.0, 10.33], [-0.97, 3.52, 11.24], [0.89, 1.8, 11.9], [0.85, 3.94, 13.28], [0.98, 1.48, 14.3], [-0.96, 3.25, 14.99], [2.88, 0.69, 15.83], [0.97, 2.43, 16.73], [-0.94, 4.12, 17.55], [2.87, 1.59, 18.39], [0.97, 3.3, 19.27], [0.97, 0.75, 20.06], [-0.94, 2.46, 20.94], [0.96, 4.18, 21.8], [0.96, 1.62, 22.59], [-0.95, 3.36, 23.48], [2.85, 3.45, 2.68], [4.74, 1.74, 3.57], [6.64, 0.06, 4.37], [2.84, 2.63, 5.23], [4.73, 0.94, 6.1], [4.73, 3.51, 6.9], [6.62, 1.82, 7.76], [4.72, 0.13, 8.62], [4.72, 2.71, 9.46], [6.65, 1.01, 10.3], [2.77, 3.6, 11.32], [4.72, 1.85, 11.91], [4.82, 4.13, 13.19], [4.8, 1.52, 14.3], [2.89, 3.21, 14.99], [6.68, 0.71, 15.85], [4.79, 2.43, 16.73], [2.88, 4.13, 17.54], [6.68, 1.59, 18.4], [4.77, 3.3, 19.27], [4.77, 0.75, 20.06], [2.87, 2.46, 20.93], [4.76, 4.18, 21.8], [4.76, 1.62, 22.59], [2.86, 3.36, 23.48], [0.95, 7.7, 2.68], [2.84, 5.99, 3.57], [4.74, 4.32, 4.37], [0.93, 6.87, 5.24], [2.84, 5.19, 6.12], [2.83, 7.75, 6.92], [4.72, 6.07, 7.81], [2.83, 4.39, 8.68], [2.81, 6.95, 9.5], [4.68, 5.22, 10.38], [0.84, 7.9, 11.07], [1.63, 6.16, 12.48], [2.91, 8.52, 13.04], [2.96, 5.68, 14.44], [1.0, 7.46, 14.89], [4.85, 4.94, 15.9], [2.88, 6.69, 16.76], [0.98, 8.38, 17.52], [4.77, 5.84, 18.42], [2.87, 7.55, 19.27], [2.87, 5.0, 20.06], [0.97, 6.71, 20.94], [2.86, 8.43, 21.81], [2.86, 5.87, 22.6], [0.96, 7.61, 23.48], [6.65, 3.45, 2.68], [8.54, 1.74, 3.57], [10.44, 0.06, 4.37], [6.63, 2.62, 5.23], [8.53, 0.94, 6.1], [8.53, 3.52, 6.89], [10.43, 1.82, 7.78], [8.51, 0.12, 8.62], [8.51, 2.71, 9.41], [10.4, 0.95, 10.25], [6.64, 3.52, 11.23], [8.48, 1.83, 11.89], [8.55, 4.25, 13.11], [8.58, 1.5, 14.28], [6.71, 3.26, 14.96], [10.44, 0.69, 15.87], [8.6, 2.43, 16.72], [6.71, 4.12, 17.56], [10.47, 1.6, 18.41], [8.58, 3.3, 19.27], [8.57, 0.75, 20.07], [6.67, 2.46, 20.94], [8.56, 4.18, 21.8], [8.56, 1.62, 22.6], [6.66, 3.36, 23.48], [4.74, 7.7, 2.69], [6.64, 5.99, 3.57], [8.54, 4.32, 4.36], [4.73, 6.87, 5.24], [6.63, 5.19, 6.11], [6.62, 7.76, 6.9], [8.53, 6.08, 7.76], [6.62, 4.38, 8.63], [6.62, 6.95, 9.44], [8.48, 5.25, 10.29], [4.79, 7.88, 11.15], [6.66, 6.07, 11.93], [6.69, 8.51, 13.12], [6.7, 5.78, 14.31], [4.79, 7.51, 14.9], [8.58, 4.95, 15.85], [6.66, 6.68, 16.74], [4.78, 8.38, 17.54], [8.58, 5.84, 18.4], [6.67, 7.55, 19.27], [6.67, 5.0, 20.07], [4.76, 6.71, 20.94], [6.66, 8.43, 21.8], [6.66, 5.87, 22.6], [4.76, 7.61, 23.48], [4.06, -2.25, 12.49]]}, "notes_on_the_results": {"doubts": ["For Si in place of Rh, with one Rh vacancy, at the boundary: in this narrow cell it can travel through its periodic image, by a closed row of displaced atoms or by leaving a part of itself behind, which is no lone defect's route. Such forms, and the hops whose proposed paths do so, were set aside. "]}, "run_times": ["search for forms and paths on the learned potential PET-MAD, 35 runs (107 to 151 atoms): 1 to 2,307 s each on 8 vCPUs (AMD EPYC, AMD EPYC 9755, Intel Xeon).", "search for forms and paths on the learned potential PET-MAD, 4 runs (149 to 151 atoms): 37 to 4,052 s each on 16 vCPUs (AMD EPYC, AMD EPYC 9755, Intel Xeon).", "r²SCAN relaxations of forms, paths and saddles in the DFT code, 107 runs (149 to 151 atoms): 114 to 10,964 s each on 16 vCPUs (AMD EPYC, AMD EPYC 9755, Intel Xeon, Intel Xeon 6975P-C, Intel Xeon Platinum 8124M, Intel Xeon Platinum 8259CL, Intel Xeon Platinum 8375C, Intel Xeon Platinum 8488C).", "r²SCAN single point, with a search for lower electronic states, in the DFT code, 25 runs (107 to 151 atoms): 34 to 105 s each on one H100.", "PBEsol stresses of the perfect crystal, for its lattice, in the DFT code (1 atoms): 6 s on 16 vCPUs (AMD EPYC).", "PBEsol single point, with a search for lower electronic states, in the DFT code, 9 runs (149 to 151 atoms): 26 to 42 s each on one H100.", "RPBE stresses of the perfect crystal, for its lattice, in the DFT code (1 atoms): 5 s on 16 vCPUs (AMD EPYC).", "RPBE single point, with a search for lower electronic states, in the DFT code, 9 runs (149 to 151 atoms): 26 to 35 s each on one H100.", "r²SCAN relaxations of forms, paths and saddles in the DFT code, 6 runs (151 atoms): 16 to 50 s each on one H100.", "force constants on the learned potential PET-MAD, from which DFT's optimiser starts, 5 runs (151 atoms): 60 to 84 s each on 8 vCPUs (AMD EPYC 9755).", "r²SCAN single point, with a search for lower electronic states, in the DFT code, 2 runs (108 to 150 atoms): 39 to 61 s each on one H200.", "PBEsol single point, with a search for lower electronic states, in the DFT code (150 atoms): 33 s on one H200.", "RPBE single point, with a search for lower electronic states, in the DFT code (150 atoms): 27 s on one H200.", "r²SCAN relaxations of forms, paths and saddles in the DFT code, 4 runs (107 to 108 atoms): 261 to 552 s each on 8 vCPUs (AMD EPYC, Intel Xeon).", "PBEsol single point, with a search for lower electronic states, in the DFT code, 4 runs (107 to 108 atoms): 139 to 1,572 s each on 8 vCPUs (AMD EPYC, AMD EPYC 9755, Intel Xeon).", "RPBE single point, with a search for lower electronic states, in the DFT code, 4 runs (107 to 108 atoms): 259 to 553 s each on 8 vCPUs (AMD EPYC, Intel Xeon)."]}